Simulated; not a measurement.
{"formula": "CsAsCl4", "space_group": "P2_1", "property": "effective masses", "method": {"name": "r²SCAN+rVV10 without spin–orbit coupling or phonons, as the bare bands' conductivity masses, averaged over each edge's carriers at 300 K", "program": "The DFT code and BoltzTraP2 26.3.1", "known_error": "We have no test on bands as narrow as its holes', whose masses depend strongly on the functional, and whose real carriers often hop as small polarons, while in our tests the electrons' masses of 12 semiconductors were 8% off HSE06's."}, "notes": ["A carrier's mass is the harmonic mean over directions.", "The distance to the next band is the least at one k-point, among the states within 0.1 eV of the edge.", "Spin–orbit coupling splits a degenerate valence top, and can make the holes' density-of-states mass lighter.", "Values are capped at 50 mₑ. A heavier mass is only rough, and the interpolation's noise can make it far too light.", "Coordinates of k are in the reciprocal axes of the conventional cell.", "The remaining notes are on the crystal's structure and ground state.", "The gap of a halide in r²SCAN+rVV10 is typically 25 to 35% too narrow, by our tests."], "caution": "The crystal's structure or ground state is in some doubt; see the notes after the results.", "structure": {"cell": {"a": 7.389, "b": 5.496, "c": 9.466, "beta": 99.87}, "sites": [["Cs", "2a", 0.047, 0, 0.2732], ["As", "2a", 0.5125, 0.9863, 0.7865], ["Cl", "2a", 0.1943, 0.9989, 0.6429], ["Cl", "2a", 0.1788, 0.4974, 0.0748], ["Cl", "2a", 0.3706, 0.4995, 0.4117], ["Cl", "2a", 0.4934, 0.5836, 0.8132]], "relaxed_in": "r²SCAN+rVV10", "starting_structure": "a calculated one from the Open Quantum Materials Database"}, "values": {"electron_mass_mₑ": 0.68, "electron_masses_by_direction_mₑ": {"along b": 0.23, "along c": "over 50", "normal to the bc plane": "over 50"}, "electron_density_of_states_mass_mₑ": 6.9, "effective_density_of_conduction_states_at_300_K_per_cm3": 4.5e+20, "conduction_bottom_at": "zone-boundary point k = (0, 0.5, 0.5)", "distance_to_the_next_conduction_band_eV": 0.0, "hole_mass_mₑ": 3.6, "hole_masses_by_direction_mₑ": {"along b": 1.4, "at 7° from [101]": 8.3, "at 7° from [10−1]": 49}, "hole_density_of_states_mass_mₑ": 8.9, "effective_density_of_valence_states_at_300_K_per_cm3": 6.6e+20, "valence_top_at": "zone-boundary point k = (0.5, 0.5, 0)", "distance_to_the_next_valence_band_eV": 0.0}, "ground_state": {"method": "r²SCAN+rVV10", "program": "dft", "energy_above_hull_meV_per_atom": 58, "magnetic_order": "none"}, "notes_on_the_results": {"notes": ["Electrons, whose edge lies at the zone-boundary point k = (0, 0.5, 0.5): 0.23 mₑ along b, 140 along c and 170 normal to the bc plane, with a harmonic mean of 0.68. Their density-of-states mass, with all bands and valleys, is 6.90 mₑ. Two bands meet at the edge, to within 5 meV.", "Two bands meet at the valence top, to within 5 meV.", "The remaining notes are on the crystal's structure and ground state.", "The crystal's relaxation moved far from the starting structure."]}, "run_times": {"this_property": ["r²SCAN+rVV10 single point with band energies, 6 runs (12 atoms, 32 k-points): from 13 s (bands at 48 k-points) to 43 s (bands at 320 k-points) on 16 vCPUs (Intel Xeon), summing to 3.0 min.", "r²SCAN+rVV10 single point with band energies (12 atoms, 32 k-points, bands at 2 k-points): 23 s on 4 vCPUs (Intel Xeon).", "BoltzTraP2, band interpolation and Boltzmann transport (12 atoms, 4 bands, 762 irreducible k-points): 12 s on 4 vCPUs (AMD EPYC).", "Together these used 51 vCPU-minutes."]}}